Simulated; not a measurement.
{"formula": "InAlSn2", "space_group": "P4/mmm", "property": "relaxed structure and formation energy", "method": {"name": "r²SCAN", "program": "dft", "known_error": "On alloys and other crystals with few anions or none in our tests, it missed measured formation enthalpies by 0.05 eV per atom and volumes by 1.5% on average. Its competing phases and elements may have used any of our builds. Put on one zero, their energies agreed within 0.13 meV per atom in nine of ten, but about one magnetic run in fifty ended in another state."}, "notes": ["A learned potential took the relaxation's first steps, and DFT finished it. No distortion of lower symmetry was looked for, except any that an order of spins or orbitals brings, so the crystal may be unstable against one.", "The values with spin–orbit coupling rest on a further run, with no atom moved. All the others leave it out.", "The hull is built from a list of measured and predicted phases of these elements, in the same method. Most of those were relaxed by a learned potential and then loosely by DFT, which in a few left the potential's cell as it was.", "The states at the Fermi level are averaged over about 0.1 eV.", "Our list of phases has no other structure of this formula, so none was compared.", "r²SCAN puts grey tin, the reference for Sn, about 0.1 eV per atom too far below white tin, the metal (against the real difference in Mehl et al., arXiv:2010.07168). So a metal's formation energy can be about 0.1 eV too high for each Sn atom, as our fit to measured intermetallics also finds, with a wide scatter. That changes its energy above the hull only where elemental Sn is a competing phase."], "structure": {"cell": {"a": 3.387, "c": 8.565}, "sites": [["In", "1a", 0, 0, 0], ["Al", "1b", 0, 0, 0.5], ["Sn", "2h", 0.5, 0.5, 0.283]], "relaxed_in": "r²SCAN", "before_relaxation": {"source": "a calculated one from the Alexandria database", "space_group": "P4/mmm", "cell": {"a": 3.581, "c": 7.873}, "sites": [["In", "1a", 0, 0, 0], ["Al", "1b", 0, 0, 0.5], ["Sn", "2h", 0.5, 0.5, 0.2879]]}}, "values": {"formation_energy_eV_per_atom": 0.199, "energy_above_hull_meV_per_atom": 199, "cohesive_energy_eV_per_atom": 2.93, "band_gap_eV": 0.0, "states_at_fermi_level_per_eV_per_atom": 0.43, "unenhanced_sommerfeld_coefficient_mJ_per_K2_per_mol_of_atoms": 1.02, "density_g_per_cm3": 6.41, "volume_Å3_per_atom": 24.56, "magnetic_order": "none", "formation_energy_with_spin_orbit_eV_per_atom": 0.203, "band_gap_with_spin_orbit_eV": 0.0, "states_at_fermi_level_with_spin_orbit_per_eV_per_atom": 0.43, "dimensions_of_bonding": 3, "is_polar": false, "nearest_neighbours_Å": {"Al–Sn": 3.03, "In–In": 3.39}, "neighbours": {"In": "4 In at 3.39 Å and 8 Sn at 3.41 Å [cuboctahedron]", "Al": "8 Sn at 3.03 Å", "Sn": "4 Al at 3.03 Å, 4 Sn at 3.39 Å and 4 In at 3.41 Å"}, "shortest_distances_of_other_pairs_Å": {"Al–Al": 3.39}, "lowest_mixture_of_other_formulas": [{"formula": "Sn", "share_of_atoms": 0.5}, {"formula": "Al", "share_of_atoms": 0.25}, {"formula": "In", "share_of_atoms": 0.25}], "energy_above_that_mixture_meV_per_atom": 199}, "notes_on_the_results": {"notes": ["Without a learned potential's first steps, DFT ends in a similar structure, which isn't clearly lower.", "The formation energy is relative to tetragonal In, fcc Al and grey Sn.", "No lower state came from starting with parallel or opposed spins."]}, "run_times": {"relaxation_and_ground_state": ["The learned potential PET-MAD, first guess at the structure, which DFT may not use (4 atoms): 12 s on 4 vCPUs (Intel Xeon).", "r²SCAN single point, 21 runs: from 6 s (4 atoms, 324 k-points, light settings) to 22 s (8 atoms, 200 k-points, spin-polarised, light settings) on 4 vCPUs (Intel Xeon), summing to 3.9 min.", "r²SCAN relaxation, 5 runs (4 atoms): from 10 s (144 k-points, 3 steps) to 78 s (384 k-points, 26 steps) on 4 vCPUs (Intel Xeon), summing to 2.2 min.", "r²SCAN relaxation, 2 runs (4 atoms): 7 s (2,028 k-points, 9 steps) and 17 s (2,000 k-points, 8 steps) on 16 vCPUs.", "r²SCAN single point with band energies (4 atoms, 432 k-points, bands at 211 k-points): 15 s on 4 vCPUs (Intel Xeon).", "r²SCAN single point with density of states (4 atoms, 1,600 k-points): 27 s on 4 vCPUs (Intel Xeon).", "r²SCAN+SOC single point with density of states (4 atoms, 1,600 k-points): 14 s on 16 vCPUs (Intel Xeon).", "Together these used 38 vCPU-minutes."]}}